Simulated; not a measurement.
{"formula": "Y2GeO5", "space_group": "C2/c", "property": "phonon spectrum", "method": {"name": "harmonic phonons by finite displacements in r²SCAN", "program": "The DFT code for the forces and phonopy 4.13 for the interpolation, with our own scripts for the force constants and sums", "known_error": "In our tests of r²SCAN on insulators without moments, the highest optical frequency at Γ, without any longitudinal shift, was typically 1.3% from the measured one (91 crystals) and the entropy at 298 K 1.2% (62), with nine in ten within about 6 and 4%, but one soft polar mode was 30% too low."}, "notes": ["The force constants are from frozen waves at 6 distinct wavevectors, on a superlattice that is at least 13 Å across.", "The LO–TO splitting is from Born charges and ε∞ found by perturbation theory with r²SCAN.", "The optical frequencies at Γ are without the shift of the longitudinal modes.", "The sums over the modes are given whether or not the crystal survives to each temperature, and leave out anharmonicity and thermal expansion.", "An instability between the calculated wavevectors could be missed, as could a weak one to a uniform strain.", "The Debye temperature is that of a Debye spectrum with the same mean frequency, and can lie far from the usual one, which rests on the sound waves.", "The dispersion's lines are in the reciprocal axes of the conventional cell, and run from Γ up to the wave that doubles the primitive cell. A point with * is interpolated, which is least sure for the lowest branches, and can make a real mode imaginary. At ζ = 0 the longitudinal modes have their shift for that direction. Only the lowest and the highest modes are listed, and … stands for the rest.", "Wavevectors q are in the reciprocal axes of the conventional cell.", "The remaining notes are on the crystal's structure and ground state.", "The gap in r²SCAN is typically 20 to 30% too narrow, by our tests."], "structure": {"cell": {"a": 14.874, "b": 6.837, "c": 10.466, "beta": 121.89}, "sites": [["Y", "8f", 0.0351, 0.2422, 0.4648], ["Y", "8f", 0.1376, 0.1281, 0.837], ["Ge", "8f", 0.1847, 0.4056, 0.3086], ["O", "8f", 0.0168, 0.0973, 0.8973], ["O", "8f", 0.0841, 0.4958, 0.1344], ["O", "8f", 0.1167, 0.2028, 0.3232], ["O", "8f", 0.1965, 0.1541, 0.6757], ["O", "8f", 0.2042, 0.4259, 0.9461]], "relaxed_in": "r²SCAN", "starting_structure": "a measured one from the Crystallography Open Database"}, "values": {"has_imaginary_modes": false, "highest_frequency_cm-1": 859, "optical_frequencies_at_gamma_cm-1": [61, 81, 84, 98, 103, 104, 111, 112, 117, 130, 130, 137, 141, 146, 150, 156, 157, 170, 171, 175, 176, 180, 185, 188, 191, 196, 199, 205, 207, 209, 210, 224, 228, 234, 246, 249, 262, 269, 271, 279, 281, 282, 289, 289, 289, 299, 313, 321, 322, 326, 334, 335, 348, 353, 363, 364, 366, 377, 381, 388, 396, 398, 403, 417, 425, 442, 444, 450, 450, 455, 479, 485, 501, 524, 546, 562, 577, 709, 726, 729, 731, 736, 748, 778, 778, 788, 790, 799, 805, 807, 815, 818, 821], "highest_longitudinal_frequency_at_gamma_cm-1": 858, "frequencies_at_zone_boundary_cm-1": {"q = (1, 0, 1/2)": [43, 43, 70, 70, 82, 82, 100, 100, 104, 104, 116, 116, 123, 123, 140, 140, 146, 146, 163, 163, 164, 164, 173, 173, 178, 178, 193, 193, 196, 196, 208, 208, 215, 215, 228, 228, 246, 246, 258, 258, 274, 274, 278, 278, 285, 285, 294, 294, 301, 301, 303, 303, 340, 340, 348, 348, 356, 356, 359, 359, 385, 385, 400, 400, 415, 415, 428, 428, 436, 436, 450, 450, 468, 468, 480, 480, 572, 572, 583, 583, 717, 717, 732, 732, 741, 741, 779, 779, 793, 793, 801, 801, 817, 817, 840, 840], "q = (0, 0, 1/2)": [54, 54, 64, 64, 83, 83, 94, 94, 102, 102, 119, 119, 128, 128, 138, 138, 143, 143, 156, 156, 167, 167, 181, 181, 188, 188, 191, 191, 196, 196, 205, 205, 215, 215, 225, 225, 233, 233, 249, 249, 272, 272, 274, 274, 286, 286, 301, 301, 318, 318, 322, 322, 333, 333, 343, 343, 356, 356, 366, 366, 391, 391, 395, 395, 421, 421, 425, 425, 443, 443, 451, 451, 474, 474, 500, 500, 545, 545, 568, 568, 719, 719, 741, 741, 755, 755, 778, 778, 791, 791, 809, 809, 813, 813, 820, 820], "q = (1, 0, 0)": [58, 61, 61, 69, 84, 90, 90, 98, 109, 111, 111, 119, 120, 128, 136, 138, 141, 144, 150, 162, 171, 173, 173, 174, 181, 182, 185, 194, 197, 201, 202, 210, 215, 218, 221, 223, 237, 240, 259, 268, 270, 274, 276, 279, 282, 288, 291, 291, 291, 306, 322, 325, 331, 342, 346, 351, 354, 355, 363, 367, 384, 384, 389, 396, 420, 420, 428, 433, 436, 438, 455, 459, 463, 467, 469, 480, 569, 572, 579, 580, 711, 728, 735, 735, 747, 761, 766, 778, 778, 785, 809, 810, 812, 813, 817, 859], "q = (1/2, 1/2, 0)": [59, 78, 84, 92, 94, 104, 108, 109, 115, 117, 124, 129, 129, 131, 139, 140, 144, 148, 153, 160, 162, 166, 174, 176, 181, 182, 183, 189, 194, 198, 205, 206, 214, 216, 226, 230, 235, 245, 246, 257, 259, 265, 267, 269, 285, 287, 288, 295, 298, 318, 318, 324, 328, 350, 350, 361, 362, 366, 366, 376, 383, 384, 386, 396, 403, 406, 416, 431, 439, 441, 444, 452, 470, 475, 486, 518, 528, 558, 580, 582, 707, 725, 734, 737, 745, 749, 775, 794, 799, 804, 810, 811, 811, 815, 818, 819], "q = (1/2, 1/2, 1/2)": [78, 80, 85, 88, 93, 101, 104, 111, 114, 116, 118, 121, 129, 131, 134, 141, 150, 151, 158, 164, 165, 169, 169, 176, 178, 184, 190, 191, 192, 195, 199, 210, 213, 216, 220, 232, 233, 245, 250, 252, 255, 265, 267, 271, 277, 283, 294, 300, 309, 312, 320, 324, 331, 344, 351, 356, 363, 366, 366, 374, 378, 386, 386, 393, 411, 419, 419, 427, 431, 438, 448, 450, 467, 481, 487, 518, 533, 563, 573, 574, 713, 719, 733, 738, 746, 758, 775, 784, 798, 804, 807, 810, 813, 816, 816, 824]}, "dispersion_cm-1": {"(ζ, 0, 0)": {"ζ = 0": [0, 0, 0, 62, 81, 84, 99, 103, 104, 111, 112, 117, 130, 131, 137, 141, 146, "…", 807, 815, 818, 821, 857], "ζ = 1/2*": [44, 48, 57, 66, 74, 88, 93, 103, 103, 111, 114, 121, 126, 127, 128, 137, "…", 808, 815, 816, 817, 858], "ζ = 1": [58, 61, 61, 69, 84, 90, 90, 98, 109, 111, 111, 119, 120, 128, 136, "…", 810, 812, 813, 817, 859]}, "(0, ζ, 0)": {"ζ = 0": [0, 0, 0, 61, 81, 84, 98, 103, 105, 111, 112, 117, 130, 130, 137, 141, 146, "…", 807, 811, 815, 818, 821], "ζ = 1/2*": [57, 74, 81, 91, 103, 103, 109, 110, 111, 120, 123, 124, 130, 131, 132, "…", 810, 812, 815, 818, 825], "ζ = 1": [58, 61, 61, 69, 84, 90, 90, 98, 109, 111, 111, 119, 120, 128, 136, "…", 810, 812, 813, 817, 859]}, "(0, 0, ζ)": {"ζ = 0": [0, 0, 0, 61, 81, 84, 100, 103, 104, 111, 112, 117, 130, 133, 137, 141, 146, "…", 807, 814, 815, 818, 821], "ζ = 1/4*": [29, 34, 51, 65, 78, 89, 92, 96, 107, 109, 116, 123, 125, 130, 134, "…", 809, 814, 814, 818, 821], "ζ = 1/2": [54, 54, 64, 64, 83, 83, 94, 94, 102, 102, 119, 119, 128, 128, 138, 138, 143, 143, 157, 157, 167, 167, 181, 181, 188, 188, 191, 191, 196, 196, "…", 778, 778, 791, 791, 809, 809, 813, 813, 820, 820]}}, "density_of_states": {"bin_width_cm-1": 50, "percent_of_modes": [1, 6, 12, 12, 9, 10, 7, 9, 7, 5, 1, 3, 0, 0, 5, 5, 6, 0]}, "mean_frequency_cm-1": 358, "mean_frequency_by_element_cm-1": {"Y": 188, "Ge": 307, "O": 436}, "debye_temperature_of_the_mean_frequency_K": 686, "widest_gap_cm-1": 89, "branch_groups": [{"branches": 80, "range_cm-1": [0, 618], "kinetic_energy_percent": {"O": 57, "Y": 30, "Ge": 13}}, {"branches": 16, "range_cm-1": [707, 859], "kinetic_energy_percent": {"O": 88, "Ge": 11}}], "zero_point_energy_meV_per_atom": 66.5, "vibrational_free_energy_meV_per_atom": {"50 K": 66, "100 K": 65, "200 K": 55, "298 K": 38, "600 K": -51, "1000 K": -223}, "vibrational_entropy_J_per_K_mol_atoms": {"50 K": 1.3, "100 K": 5.1, "200 K": 13.3, "298 K": 20.2, "600 K": 35.1, "1000 K": 47.2}, "isochoric_heat_capacity_J_per_K_mol_atoms": {"50 K": 3.0, "100 K": 8.4, "200 K": 15.4, "298 K": 19.1, "600 K": 23.0, "1000 K": 24.2}, "isochoric_specific_heat_at_298_K_J_per_g_K": 0.462, "mean_on_site_force_constant_N_per_m": {"Y": 232, "Ge": 612, "O": 226}, "rms_displacement_along_one_axis_at_298_K_Å": {"Y": 0.072, "Ge": 0.067, "O": 0.094}, "rms_displacement_along_one_axis_at_0_K_Å": {"Y": 0.036, "Ge": 0.035, "O": 0.059}, "rms_displacement_by_axis_at_298_K_Å": {"Y": {"a": 0.071, "b": 0.076, "c": 0.069}, "Ge": {"a": 0.065, "b": 0.067, "c": 0.075}, "O": {"a": 0.096, "b": 0.095, "c": 0.1}}}, "ground_state": {"method": "r²SCAN", "program": "dft", "energy_above_hull_meV_per_atom": 0, "magnetic_order": "none"}, "notes_on_the_results": {"notes": ["The zone's boundary is listed only where a wave doubles the cell. The softest mode there has 55% of its kinetic energy on Y, 26% on O and 18% on Ge. O moves furthest."]}, "run_times": {"this_property": ["r²SCAN single point (32 atoms, 32 k-points): 18 s on 4 vCPUs (AMD EPYC).", "r²SCAN single point, 216 runs: from 12 s (32 atoms, 32 k-points) to 45 s (64 atoms, 16 k-points) on 16 vCPUs (AMD EPYC), summing to 1.9 h.", "r²SCAN DFPT permittivity and Born charges with their ground state (32 atoms, 24 k-points, further k-points of its own for the field's response): 35 s on 16 vCPUs (AMD EPYC).", "phonopy, phonon spectrum and thermal properties from given force constants (32 atoms): 15 s on 4 vCPUs (AMD EPYC).", "phonopy, phonon density of states from given force constants (32 atoms): 6 s on 4 vCPUs (AMD EPYC).", "phonopy, phonon dispersion from given force constants (32 atoms): 2 s on 4 vCPUs (AMD EPYC).", "Together these used 31 vCPU-hours."]}}